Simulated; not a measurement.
{"formula": "BiVO4", "space_group": "Pnna", "property": "band gap", "method": {"name": "HSE06, without phonons or spin–orbit coupling, but for the values that name the coupling", "program": "dft", "known_error": "In our tests on 25 oxides of early transition metals to which it gave 2 to 4 eV, HSE06 missed the measured gap, mostly an edge of absorption, by 0.4 eV on average, and was usually too wide."}, "notes": ["HSE06's band edges were sought on its k-mesh, at points where the ground state's bands lie at or near their edges, and where its own levels pointed to a narrower gap. So a place that symmetry doesn't fix is usually taken from those bands, and is only rough.", "The change that spin–orbit coupling makes to the gap is from HSE06 made self-consistent with it.", "Coordinates of k are in the reciprocal axes of the conventional cell."], "structure": {"cell": {"a": 5.753, "b": 11.062, "c": 4.89}, "sites": [["Bi", "4c", 0.25, 0, 0.2215], ["V", "4d", 0.6735, 0.25, 0.25], ["O", "8e", 0.085, 0.1022, 0.9019], ["O", "8e", 0.1484, 0.6969, -0.0092]], "relaxed_in": "r²SCAN", "starting_structure": "a guess, made by putting other elements into a known structure and scaling its cell"}, "values": {"band_gap_eV": 3.33, "gap_type": "indirect", "valence_top_at": "near k = (0, 0, 0.21)", "conduction_bottom_at": "near k = (0.5, 0.14, 0.26)", "least_direct_gap_eV": 3.54, "least_direct_gap_at": "near k = (0.22, 0, 0.24)", "band_gap_with_spin_orbit_eV": 3.24, "least_direct_gap_with_spin_orbit_eV": 3.43}, "ground_state": {"method": "r²SCAN", "program": "dft", "energy_above_hull_meV_per_atom": 61, "band_gap_eV": 2.48, "band_gap_with_spin_orbit_eV": 2.41, "magnetic_order": "none"}, "notes_on_the_results": {"notes": ["The remaining notes are on the crystal's structure and ground state.", "The crystal lies 61 meV per atom above another structure of this formula, one from the Materials Project in space group I4_1/a."]}, "run_times": {"this_property": ["HSE06 single point with band energies, 2 runs (24 atoms, bands at 3 k-points): 22 s (18 k-points) and 41 s (32 k-points) on 16 vCPUs (AMD EPYC).", "HSE06+SOC single point with band energies (24 atoms, 18 k-points, bands at 3 k-points): 2.0 min on 32 vCPUs (AMD EPYC).", "Together these used 81 vCPU-minutes."]}}